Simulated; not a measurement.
{"material": "amorphous Hf₅₁Ti₃₉Zr₁₀ oxide", "family": "amorphous high-κ oxides", "design": {"base": "Hf", "second": "Zr", "second_percent": 10, "third": "Ti", "third_percent": 39, "fourth": null, "fourth_percent": 0, "nitrogen": 0}, "nominal_atomic_percent": {"Hf": 17.0, "O": 66.67, "Ti": 13.0, "Zr": 3.33}, "method": "One cell of this glass, which learned potentials quenched from the melt and DFT then relaxed. One cell's values scatter about the glass's. Springs kept the hot anions from pairing. So fast a quench leaves more disorder than a real glass has, and the composition may really crystallise or unmix. VASP then calculated the cells in r²SCAN+rVV10 at one k-point, without spin. A cell counts as relaxed if no force is over 0.15 eV/Å. A learned potential proposes how the ions follow a strain or a field, and directions in which it slides are pinned. That can leave one cell's modulus a fifth too high. The moduli are Voigt's averages, an upper bound. Neighbours are counted within 1.32 times the cation's usual distance to its three nearest anions, and their means are over the cations. The mean bond length averages each kind of bond's median. The formation energy is from the elements' crystals and molecules, whose runs had their own cutoff and k-meshes, with no correction. The electrons' responses are plain r²SCAN's. The spectrum is of independent electrons on a finer mesh, with the empty bands raised by HSE06's shift. Tauc's line is fitted where α is 30,000 to 200,000 per cm, and no gap is given where it ends well below the cells' lowest transitions. The index is at 633 nm, from ε∞ in a finite field, with that spectrum's dispersion.", "check_against_measurements": {"summary": "Against measurements on dense films and bulk glasses of oxides and oxynitrides, this method's mean error, and its root-mean-square error in a change, were: density 1% low and 5% (45 cases); Young's modulus 18% low and 21% (29 cases); index 1% high and 3% (34 cases); dielectric constant κ 3% low and 37% (76 cases); Tauc gap 13% low and 23% (31 cases, and 1 with no value). Over amorphous materials of all sorts, they were 1% high and 2% for 50 bond lengths, and 1% high and 13% for 53 coordination numbers. No formation energy or thermal conductivity was compared.", "properties": {"density": {"bar": "met", "least_change_taken_as_resolved": "12%"}, "Young's modulus": {"bar": "missed, with an error in a change of 21% (23% among films), against a bar of 11% and 64% for predicting no change", "least_change_taken_as_resolved": "26%"}, "refractive index": {"bar": "missed, with an error in a change of 4.1% among films, against a bar of 3.5% and 19% for predicting no change", "least_change_taken_as_resolved": "7%"}, "dielectric constant κ": {"bar": "missed, with an error in a change of 37% (45% among films), against a bar of 15% and 90% for predicting no change", "least_change_taken_as_resolved": "57%"}, "Tauc gap": {"bar": "missed, with an error in a change of 23%, against a bar of 9% and 39% for predicting no change", "least_change_taken_as_resolved": "26%"}, "mean bond length": {"bar": "missed, with an error in a change of 2.7% among films, against a bar of 2% and 22% for predicting no change", "least_change_taken_as_resolved": "4%"}, "mean coordination number": {"bar": "missed, with an error in a change of 13% (15% among films), against a bar of 10% and 69% for predicting no change", "least_change_taken_as_resolved": "17%"}}}, "atoms_in_the_cell": {"Hf": 17, "O": 68, "Ti": 13, "Zr": 4}, "density_g_per_cm3": 7.1, "youngs_modulus_gpa": 141.521, "mean_coordination": 6.235, "mean_bond_length_angstrom": 2.057, "formation_energy_ev_per_atom": -3.559, "static_dielectric_constant": 23.977, "refractive_index": 2.246, "tauc_gap_ev": 4.155, "bulk_modulus_gpa": 134.902, "shear_modulus_gpa": 53.398, "electronic_dielectric_constant": 4.83, "hse06_gap_between_levels_at_gamma_ev": 4.136, "failures": [], "structure_from_the_learned_potential": {"cubic_cell_side_angstrom": 10.619, "positions_angstrom": {"Hf": [[6.811, 9.952, 1.134], [10.225, 5.915, 4.624], [4.651, 3.458, 4.276], [2.137, 2.341, 9.97], [5.358, 4.298, 8.186], [6.628, 9.244, 4.353], [10.396, 3.737, 7.378], [7.168, 2.819, 1.14], [4.532, 4.519, 1.088], [7.882, 6.475, 1.962], [6.561, 1.671, 6.402], [6.44, 9.342, 7.73], [1.727, 9.258, 5.821], [5.572, 7.3, 10.407], [10.217, 7.744, 9.706], [9.897, 0.796, 6.255], [3.452, 6.679, 4.049]], "O": [[8.277, 4.518, 1.205], [2.241, 0.869, 8.285], [1.056, 2.041, 3.012], [2.623, 9.081, 10.275], [9.568, 7.312, 3.079], [3.756, 5.353, 7.679], [7.029, 7.371, 3.643], [9.453, 6.394, 0.334], [1.436, 6.66, 9.519], [1.5, 3.485, 8.383], [9.551, 4.053, 5.449], [0.133, 7.969, 5.149], [8.695, 6.572, 6.039], [8.081, 9.702, 2.777], [5.967, 6.0, 1.42], [3.106, 7.584, 2.186], [10.52, 10.211, 2.111], [6.576, 3.044, 4.812], [0.908, 0.901, 0.145], [1.376, 5.487, 1.329], [0.301, 10.529, 4.601], [2.7, 10.528, 1.98], [5.015, 0.288, 8.179], [5.992, 10.443, 5.884], [9.875, 9.726, 9.737], [8.05, 0.104, 7.428], [2.642, 3.556, 4.92], [5.751, 3.592, 10.334], [8.22, 7.943, 8.229], [2.652, 9.487, 4.037], [2.682, 7.361, 5.754], [2.609, 0.617, 5.734], [8.625, 9.385, 5.184], [10.294, 4.441, 2.912], [0.641, 2.26, 6.198], [7.395, 7.992, 0.646], [6.539, 2.472, 8.23], [9.675, 1.845, 8.167], [5.067, 5.568, 4.815], [3.667, 4.869, 2.924], [6.424, 5.91, 9.081], [0.178, 3.239, 0.411], [8.608, 1.436, 0.259], [0.036, 7.408, 7.751], [3.913, 2.87, 8.79], [2.879, 3.336, 0.969], [6.439, 7.88, 6.154], [7.913, 5.174, 3.876], [7.151, 10.166, 9.655], [5.64, 10.31, 2.899], [5.041, 8.947, 0.931], [5.735, 3.414, 2.395], [3.864, 6.15, 10.585], [3.794, 1.736, 3.576], [3.675, 0.889, 10.275], [0.023, 9.752, 7.05], [2.546, 8.832, 7.662], [4.707, 2.764, 6.308], [1.52, 5.841, 3.959], [0.69, 8.138, 0.838], [8.506, 2.281, 2.704], [4.763, 8.256, 4.005], [5.038, 8.423, 8.816], [9.095, 4.921, 8.438], [6.748, 5.013, 6.756], [0.79, 5.348, 6.518], [6.053, 1.194, 0.638], [8.376, 1.73, 5.399]], "Ti": [[8.803, 0.459, 9.225], [1.435, 9.896, 0.828], [5.199, 1.58, 9.58], [9.759, 9.159, 3.615], [10.19, 4.798, 1.048], [2.32, 0.775, 3.815], [8.326, 3.354, 4.252], [2.17, 6.941, 0.609], [6.753, 6.281, 5.151], [3.318, 10.031, 8.812], [4.063, 9.273, 2.588], [7.88, 6.037, 7.841], [9.47, 8.301, 6.67]], "Zr": [[1.779, 3.993, 3.019], [2.664, 2.361, 6.811], [10.189, 1.538, 1.665], [2.128, 6.475, 7.538]]}}, "structure_relaxed_by_dft": {"cubic_cell_side_angstrom": 10.612, "positions_angstrom": {"Hf": [[6.81, 9.934, 1.131], [10.223, 5.904, 4.62], [4.655, 3.468, 4.275], [2.143, 2.34, 9.956], [5.354, 4.3, 8.189], [6.621, 9.245, 4.345], [10.377, 3.729, 7.366], [7.161, 2.829, 1.133], [4.524, 4.522, 1.099], [7.876, 6.467, 1.964], [6.539, 1.668, 6.404], [6.443, 9.335, 7.718], [1.733, 9.256, 5.825], [5.563, 7.291, 10.407], [10.199, 7.741, 9.699], [9.871, 0.786, 6.234], [3.442, 6.678, 4.053]], "O": [[8.277, 4.515, 1.22], [2.254, 0.872, 8.285], [1.055, 2.032, 3.0], [2.618, 9.062, 10.273], [9.556, 7.303, 3.081], [3.75, 5.34, 7.663], [7.024, 7.374, 3.64], [9.453, 6.391, 0.344], [1.424, 6.651, 9.514], [1.494, 3.474, 8.367], [9.519, 4.05, 5.46], [0.131, 7.966, 5.137], [8.687, 6.567, 6.024], [8.083, 9.7, 2.774], [5.961, 6.001, 1.425], [3.106, 7.568, 2.184], [10.519, 10.199, 2.11], [6.565, 3.062, 4.835], [0.925, 0.898, 0.153], [1.372, 5.484, 1.328], [0.298, 10.517, 4.596], [2.71, 10.524, 1.969], [5.023, 0.294, 8.171], [5.986, 10.429, 5.877], [9.873, 9.726, 9.726], [8.029, 0.124, 7.42], [2.637, 3.545, 4.915], [5.752, 3.596, 10.34], [8.217, 7.948, 8.213], [2.642, 9.471, 4.024], [2.667, 7.361, 5.757], [2.608, 0.599, 5.719], [8.619, 9.387, 5.185], [10.289, 4.431, 2.914], [0.63, 2.249, 6.187], [7.396, 7.984, 0.632], [6.532, 2.484, 8.227], [9.642, 1.858, 8.144], [5.059, 5.577, 4.811], [3.672, 4.87, 2.927], [6.419, 5.91, 9.076], [0.195, 3.232, 0.413], [8.605, 1.447, 0.25], [0.044, 7.407, 7.74], [3.914, 2.875, 8.809], [2.877, 3.327, 0.974], [6.443, 7.871, 6.152], [7.907, 5.171, 3.871], [7.151, 10.16, 9.642], [5.639, 10.304, 2.888], [5.043, 8.939, 0.928], [5.737, 3.415, 2.404], [3.861, 6.142, 10.578], [3.797, 1.743, 3.564], [3.685, 0.874, 10.276], [0.018, 9.748, 7.038], [2.545, 8.83, 7.667], [4.695, 2.761, 6.312], [1.523, 5.827, 3.952], [0.681, 8.129, 0.83], [8.492, 2.273, 2.7], [4.759, 8.259, 4.005], [5.04, 8.43, 8.815], [9.105, 4.94, 8.441], [6.739, 5.013, 6.757], [0.775, 5.341, 6.508], [6.067, 1.19, 0.635], [8.348, 1.715, 5.376]], "Ti": [[8.79, 0.469, 9.213], [1.428, 9.886, 0.839], [5.201, 1.579, 9.583], [9.755, 9.148, 3.62], [10.189, 4.794, 1.048], [2.326, 0.775, 3.802], [8.308, 3.344, 4.255], [2.164, 6.942, 0.606], [6.756, 6.275, 5.137], [3.333, 10.01, 8.818], [4.062, 9.266, 2.586], [7.87, 6.037, 7.838], [9.477, 8.279, 6.661]], "Zr": [[1.789, 3.981, 2.997], [2.653, 2.353, 6.799], [10.175, 1.533, 1.66], [2.12, 6.458, 7.535]]}}, "run_times": ["melt and quench on the learned potential PET-MAD-S 1.6 (with VASP's single points, to correct its pressure), 6 runs (99 to 102 atoms): 3,939 to 11,639 s each on 4 vCPUs (AMD EPYC, Intel Xeon).", "r²SCAN+rVV10 relaxation in VASP, 6 runs (99 to 102 atoms): 440 to 8,438 s each on 16 vCPUs (AMD EPYC, Intel Xeon).", "r²SCAN response to a field in VASP, 4 runs (99 to 102 atoms): 894 to 2,220 s each on 16 vCPUs (AMD EPYC, Intel Xeon).", "r²SCAN+rVV10 force constants in VASP, 4 runs (99 to 102 atoms): 765 to 1,383 s each on 16 vCPUs (AMD EPYC).", "r²SCAN+rVV10 elastic constants in VASP, 6 runs (99 to 102 atoms): 1,147 to 3,024 s each on 16 vCPUs (AMD EPYC, Intel Xeon).", "HSE06 levels in VASP, 4 runs (99 to 102 atoms): 258 to 375 s each on 16 vCPUs (AMD EPYC, Intel Xeon).", "r²SCAN optical spectrum in VASP, 4 runs (99 to 102 atoms): 631 to 1,070 s each on 16 vCPUs (AMD EPYC, Intel Xeon)."]}